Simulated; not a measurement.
{"formula": "Y2FeCoGe4", "space_group": "Amm2", "property": "relaxed structure and formation energy", "method": {"name": "r²SCAN", "program": "dft", "known_error": "On magnetic metals in our tests, it missed measured formation enthalpies by 0.08 eV per atom and volumes by 2% on average. Its competing phases and elements may have used any of our builds. Put on one zero, their energies agreed within 0.13 meV per atom in nine of ten, but about one magnetic run in fifty ended in another state."}, "notes": ["A learned potential took the relaxation's first steps, and DFT finished it. No distortion of lower symmetry was looked for, except any that an order of spins or orbitals brings, so the crystal may be unstable against one.", "The hull is built from a list of measured and predicted phases of these elements, in the same method. Most of those were relaxed by a learned potential and then loosely by DFT, which in a few left the potential's cell as it was.", "In our tests the cohesive energies of 22 transition metals missed by 0.4 eV per atom on average, and a compound carries its elements' errors in proportion.", "The states at the Fermi level are averaged over about 0.1 eV.", "A label such as Y1 counts that element's sites, in the structure's order.", "Our list of phases has no other structure of this formula, so none was compared.", "r²SCAN puts the magnetic metals Cr, Fe and Co too low in energy beside many of their compounds, so one that has been made can seem unstable, most of all where that element is among its competing phases. In our tests, the formation energies of CoSb, Co₂P, Zr₂Co, HfCo₂, FeGe, FeSi and Cr₃Si lay about 0.1 to 0.2 eV per atom above measured ones, but those of Pt's alloys with Cr or Fe (CrPt₃, FePt, FePt₃ and Fe₃Pt) lay about as far below.", "r²SCAN can give a metal moments that are too large, or that the real one lacks, and can choose the wrong order."], "structure": {"cell": {"a": 4.162, "b": 4.196, "c": 16.462}, "sites": [["Y", "2a", 0, 0, 0], ["Y", "2b", 0.5, 0, 0.2156], ["Fe", "2a", 0, 0, 0.7905], ["Co", "2b", 0.5, 0, 0.4259], ["Ge", "2a", 0, 0, 0.3609], ["Ge", "2a", 0, 0, 0.6511], ["Ge", "2b", 0.5, 0, 0.5618], ["Ge", "2b", 0.5, 0, 0.8613]], "relaxed_in": "r²SCAN", "before_relaxation": {"source": "a calculated one from the Open Quantum Materials Database", "space_group": "Amm2", "cell": {"a": 4.169, "b": 4.145, "c": 16.601}, "sites": [["Y", "2a", 0, 0, 0], ["Y", "2b", 0.5, 0, 0.2185], ["Fe", "2a", 0, 0, 0.7904], ["Co", "2b", 0.5, 0, 0.4285], ["Ge", "2a", 0, 0, 0.3604], ["Ge", "2a", 0, 0, 0.6544], ["Ge", "2b", 0.5, 0, 0.564], ["Ge", "2b", 0.5, 0, 0.8587]]}}, "values": {"formation_energy_eV_per_atom": -0.518, "energy_above_hull_meV_per_atom": 78, "cohesive_energy_eV_per_atom": 4.66, "band_gap_eV": 0.0, "states_at_fermi_level_per_eV_per_atom": 0.5, "unenhanced_sommerfeld_coefficient_mJ_per_K2_per_mol_of_atoms": 1.19, "density_g_per_cm3": 6.74, "volume_Å3_per_atom": 17.97, "magnetic_order": "antiferromagnetic", "kind_of_order_is_decided_in_this_method": true, "net_moment_μB_per_formula_unit": 0.0, "dimensions_of_bonding": 3, "is_polar": true, "nearest_neighbours_Å": {"Co–Ge": 2.24, "Fe–Ge": 2.3, "Y–Ge": 3.09}, "neighbours": {"Y1": "10 Ge at 3.09 to 3.25 Å and 4 Co at 3.20 Å", "Y2": "10 Ge at 3.14 to 3.29 Å and 4 Fe at 3.20 Å", "Fe": "5 Ge (1 at 2.30, 2 at 2.38 and 2 at 2.40 Å) and 4 Y at 3.20 Å", "Co": "5 Ge (1 at 2.24, 2 at 2.34 and 2 at 2.35 Å) and 4 Y at 3.20 Å", "Ge1 and Ge4": "2 Co at 2.34 to 2.35 Å, 2 Fe at 2.38 to 2.40 Å, 4 Ge at 2.96 Å and 4 Y at 3.09 to 3.19 Å", "Ge2": "1 Fe at 2.30 Å, 2 Ge at 2.55 Å and 6 Y (4 at 3.14 and 2 at 3.25 Å)", "Ge3": "1 Co at 2.24 Å, 2 Ge at 2.55 Å and 6 Y (4 at 3.13 and 2 at 3.29 Å)"}, "shortest_distances_of_other_pairs_Å": {"Fe–Co": 3.7}, "lowest_mixture_of_other_formulas": [{"formula": "Y3CoGe6", "space_group": "Cmcm", "share_of_atoms": 0.735, "formation_energy_eV_per_atom": -0.683, "structure_is_from": "our own calculations"}, {"formula": "YFe2Ge2", "space_group": "I4/mmm", "share_of_atoms": 0.147, "formation_energy_eV_per_atom": -0.473, "structure_is_from": "the Materials Project"}, {"formula": "Fe9Co7", "space_group": "Pm-3m", "share_of_atoms": 0.118, "formation_energy_eV_per_atom": -0.205, "structure_is_from": "the Materials Project"}], "energy_above_that_mixture_meV_per_atom": 78}, "notes_on_the_results": {"notes": ["The formation energy is relative to hcp Y (ferromagnetic in r²SCAN, unlike the real metal; the moments lower that metal by about 40 meV per Y atom), ferromagnetic bcc Fe, ferromagnetic fcc Co (lower in r²SCAN than its usual form) and diamond Ge."]}, "run_times": {"relaxation_and_ground_state": ["The learned potential PET-OMat, first guess at the structure, which DFT may not use (8 atoms): 9 s on 4 vCPUs (AMD EPYC).", "r²SCAN single point, 5 runs (8 atoms): from 20 s (72 k-points, spin-polarised) to 57 s (280 k-points, spin-polarised, light settings) on 4 vCPUs (Intel Xeon), summing to 3.0 min.", "r²SCAN single point, 12 runs (spin-polarised): from 12 s (16 atoms, 108 k-points, light settings) to 93 s (16 atoms, 144 k-points, light settings) on 16 vCPUs, summing to 8.0 min.", "r²SCAN relaxation, 4 runs (spin-polarised): from 37 s (8 atoms, 270 k-points, 6 steps) to 1.9 min (32 atoms, 80 k-points, 6 steps) on 16 vCPUs, summing to 5.9 min.", "r²SCAN single point, 3 runs (8 atoms, spin-polarised, light settings): from 2.5 min (288 k-points) to 2.8 min (240 k-points) on 4 vCPUs (Intel Xeon), summing to 7.9 min.", "r²SCAN single point with band energies (16 atoms, 288 k-points, bands at 146 k-points, spin-polarised): 69 s on 16 vCPUs (Intel Xeon).", "Together these used 4.7 vCPU-hours."]}}